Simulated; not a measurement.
{"formula": "PbMnCl6", "space_group": "C2/c", "property": "magnetic ground state among collinear orders", "method": {"name": "r²SCAN+U+rVV10 (U = 1.7 eV on Mn)", "program": "dft", "known_error": "On oxides and halides with a U in our tests, it told rightly whether a magnet has a net moment or is an antiferromagnet in 158 of 184, missed measured ordered moments by 0.3 μB on average, and gave an order to 10 of 11 that really have none. Its competing phases and elements may have used any of our builds. Put on one zero, their energies agreed within 0.13 meV per atom in nine of ten, but about one magnetic run in fifty ended in another state."}, "notes": ["The moments are spins alone, and a site's is that within a sphere whose radius is about 0.4 of its atom's shortest bond.", "A label such as Cl1 counts that element's sites, in the structure's order.", "The values with spin–orbit coupling rest on a further run, with no atom moved and the spins started along c. All the others leave it out.", "In our tests on five chlorides and bromides, the gap in r²SCAN with a U was up to 1.5 eV too narrow."], "caution": "Some of these results are doubtful; see the notes after them.", "structure": {"cell": {"a": 9.277, "b": 8.373, "c": 10.065, "beta": 92.57}, "sites": [["Pb", "4e", 0, 0.5499, 0.25], ["Mn", "4c", 0.25, 0.25, 0], ["Cl", "8f", 0.0201, 0.1837, 0.9296], ["Cl", "8f", 0.188, 0.5141, 0.0031], ["Cl", "8f", 0.1933, 0.2196, 0.2175]], "relaxed_in": "r²SCAN+U+rVV10 (U = 1.7 eV on Mn)", "starting_structure": "a guess, made by putting other elements into another crystal's structure, and relaxing or resizing it with learned potentials"}, "values": {"magnetic_order": "ferromagnetic", "kind_of_order_is_decided_in_this_method": true, "net_moment_μB_per_formula_unit": 3.0, "magnetisation_T": 0.18, "site_moments_μB": {"Mn": 3.14, "Cl1": -0.06, "Cl2": -0.05, "Cl3": -0.05}, "with_spin_orbit": {"sizes_of_spin_moments_μB": {"Mn": 3.14}, "net_spin_moment_μB_per_formula_unit": 3.0}, "without_it_on_the_same_k_points": {"sizes_of_spin_moments_μB": {"Mn": 3.14}, "net_spin_moment_μB_per_formula_unit": 3.0}, "list_of_orders": [{"order": "parallel spins", "energy_meV_per_magnetic_atom": 0}, {"order": "spins opposed in none of the Mn–Mn pairs at 6.25 Å, half at 6.55 Å and half at 6.69 Å", "energy_meV_per_magnetic_atom": 1.0}, {"order": "spins opposed in none of the Mn–Mn pairs at 6.25 Å, all at 6.55 Å and all at 6.69 Å", "energy_meV_per_magnetic_atom": 1.8}, {"order": "spins opposed in half of the Mn–Mn pairs at 6.25 Å, half at 6.55 Å and none at 6.69 Å", "energy_meV_per_magnetic_atom": 3.0}, {"order": "spins opposed in all of the Mn–Mn pairs at 6.25 Å, all at 6.55 Å and none at 6.69 Å", "energy_meV_per_magnetic_atom": 4.9}]}, "ground_state": {"method": "r²SCAN+U+rVV10", "program": "dft", "energy_above_hull_meV_per_atom": 15}, "notes_on_the_results": {"notes": ["By their coarse meshes of k-points, the list's energies can be several meV off.", "This is the lowest state found from 14 collinear starts. The list's distances and energies, per Mn, are from rougher runs with fewer k-points, on the structure relaxed from parallel spins. With the full k-points, and relaxed only where that promised a gain, the best other state of short period (spins opposed in none of the pairs at 6.25 Å, all at 6.55 Å and all at 6.69 Å) lies 1.8 meV per Mn higher. An order that turns over less often, as with two layers up and two down, or unevenly, as with one spin in four, lies closer to parallel spins, at +1.0 meV per Mn with the full k-points, but isn't counted as the best other state. The list leaves out further states, from +3.8 up."]}}